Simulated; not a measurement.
{"subject": "a clean grain boundary", "material": "Rh (fcc)", "boundary": "Σ65 (740)[001] symmetric tilt boundary", "method": "Plane-wave PAW DFT in our DFT code, at 0 K, without vibrations or spin–orbit coupling. The cell is a periodic bicrystal of 110 atoms, with two equivalent boundaries about 13 Å apart. r²SCAN relaxed its atoms (to 0.01 eV/Å, from a shaken start in place of the program's test for saddles) and its third vector, with the other two held at r²SCAN's bulk lattice. The boundary's energy is the bicrystal's excess over the perfect crystal, on the same k-points in the plane. The work of separation is the energy to part one boundary into two faces in the same repeat, so it has no plastic work and no larger reconstruction. The faces are as the cut leaves them, and may keep part of the boundary. r²SCAN relaxed the faces on a coarser mesh, and their energy is on the bicrystal's. The values in PBEsol and RPBE are single points on r²SCAN's structures, scaled evenly to each method's own bulk volume. The bicrystal's mesh has 64 k-points, a Gaussian smearing of 0.15 eV is extrapolated to none, and the smooth cutoff's middle is 450 eV in r²SCAN, 450 eV in PBEsol and 450 eV in RPBE. The search for lower electronic states was on for these energies.", "search": "Potentials only proposed the structures. 780 trials, many with annealing, varied the grains' slide and the boundary's number of atoms, in repeats of up to 2 coincidence cells. Most ran on the learned potential NEP89, and the learned potential PET-MAD ranked the best. The first two searches, which were independent, ended on the same energy. r²SCAN relaxed 5 candidates, and this is the lowest that ended soundly, or the simplest within 0.003 J/m² plus 0.7% of it. The cut is the weakest that the potential found among 88 flat and wavy ones, with the two weakest compared in r²SCAN.", "lab_check": "This sort missed its lab check, of clean boundaries in metals. The median of three of our higher-energy boundaries stood for a polycrystal. The energies were measured hot, and ours are at 0 K. Works of separation are unchecked.", "our_tests": "These are of samples from all our crystals. Of 62 boundaries searched again, about three times as long and from other seeds, 4 fell by 3 to 5% in energy and no other by over 1%. In 30, grains 1.7 times as thick changed the energy by 1.3% on average (at most 6.5%), and the excess volume by 0.03 Å (10% of its mean). Relaxing 13 again, with no symmetry and the program's own tolerances and test for saddles, left 12 within 0.5%, while one grain of the other transformed. On six, VASP's r²SCAN was within 3% of our DFT code's in the work of separation, and in the energy within 4%, or 0.003 J/m² for a twin of 0.02.", "geometry": {"relation": "The upper grain is the lower one turned by 180° about the boundary's normal.", "disorientation_deg": 30.5, "lower_grain's_directions": {"x": "[001]", "y": "[4-70]"}, "r²SCAN_lattice_constants_A": [3.801, 3.801, 3.801], "in_series": ["symmetric tilt about [001], at 59.5° (the tilt angle, which is 0° on (100))"]}, "boundary_energy_J_m2": {"r²SCAN": 1.596, "PBEsol": 1.762, "RPBE": 1.434}, "work_of_separation_J_m2": {"r²SCAN": 3.95, "PBEsol": 4.3, "RPBE": 3.1}, "agreement": "The methods agree on the sign of the boundary's energy, and span 21% of r²SCAN's value. The methods agree on the sign of the work of separation, and span 30% of r²SCAN's value.", "r²SCAN_plain_faces": {"about": "r²SCAN relaxed the perfect crystal's slab, 14 Å thick or more and in its smallest repeat, at the flat cut on this plane that the potential found weakest. Where the grains' planes differ, it's the mean of their two slabs. The work to those faces is the work of that cleaving less the boundary's energy.", "work_of_cleaving_the_perfect_crystal_J_m2": 5.55, "work_of_separation_to_those_faces_J_m2": 3.95}, "r²SCAN_form": {"about": "A bond joins atoms within 3.24 Å. An atom is disturbed if its nearest shells, of twelve or more atoms, lie, as a root mean square, over a tenth of the shortest bond from their places in either grain. A hole's radius is the distance from its middle to the nearest nucleus. Counts are for one boundary.", "excess_volume_A3_per_A2": 0.35, "repeat_in_coincidence_cells": 1, "repeat's_area_A2": 58.2, "the_boundary's_plane_is": "no mirror or glide plane", "disturbed_atoms_per_nm2": 29.2, "net_bonds_missing_per_nm2": 15.5, "bonds_cut_in_separation_per_nm2": 46.4, "shortest_distances_A": {"bicrystal": {"Rh–Rh": 2.38}, "bulk": {"Rh–Rh": 2.69}}, "roomiest_hole's_radius_A": {"bicrystal": 2.23, "bulk": 1.9}}, "r²SCAN_sites": {"about": "The 12 most disturbed of the boundary's unlike sites, and then the bulk's.", "columns": ["element", "height_over_the_boundary_A", "in_each_repeat", "bonds", "shortest_bond_A", "mean_bond_A", "voronoi_volume_A3", "bader_charge_e"], "rows": [["Rh", -0.41, 1, 10, 2.41, 2.63, 13.7, -0.03], ["Rh", 0.74, 1, 10, 2.38, 2.62, 13.5, -0.02], ["Rh", -0.47, 1, 12, 2.67, 2.8, 15.9, -0.02], ["Rh", -0.41, 1, 13, 2.72, 2.87, 16.6, 0.0], ["Rh", 0.74, 1, 13, 2.65, 2.85, 16.0, 0.01], ["Rh", 0.73, 1, 10, 2.41, 2.65, 14.2, -0.02], ["Rh", -1.67, 1, 10, 2.41, 2.66, 14.8, -0.01], ["Rh", 1.96, 1, 10, 2.41, 2.63, 14.2, -0.01], ["Rh", -1.61, 1, 10, 2.38, 2.61, 13.9, 0.0], ["Rh", -0.5, 1, 11, 2.6, 2.67, 14.2, -0.01], ["Rh", 0.86, 1, 11, 2.59, 2.69, 14.4, -0.01], ["Rh", -1.03, 1, 11, 2.62, 2.73, 15.4, 0.02], ["Rh", "bulk", null, 12, 2.69, 2.69, 13.7, 0.0]]}, "r²SCAN_other_forms": [{"repeat_in_coincidence_cells": 2, "boundary_energy_J_m2": 1.639, "excess_volume_A3_per_A2": 0.36}, {"repeat_in_coincidence_cells": 1, "boundary_energy_J_m2": 1.691, "excess_volume_A3_per_A2": 0.36}], "r²SCAN_structure": {"about": "The relaxed bicrystal, in Cartesian Å. One boundary lies at z = 13.31, and the other at about 0.", "cell": [[3.801, 0.0, 0.0], [1.9, 15.321, 0.0], [0.0, 0.0, 26.623]], "atoms": ["Rh 3.80 0.29 0.73", "Rh 1.90 4.59 0.74", "Rh 1.90 7.33 0.74", "Rh 3.80 11.37 0.86", "Rh 3.80 2.83 1.29", "Rh 3.80 13.90 1.45", "Rh 1.90 9.68 1.96", "Rh 3.80 5.49 2.15", "Rh 1.90 1.17 2.26", "Rh 1.90 12.29 2.44", "Rh 3.80 8.04 2.69", "Rh 1.90 3.76 3.10", "Rh 1.90 14.84 3.21", "Rh 3.80 10.63 3.48", "Rh 1.90 6.40 3.71", "Rh 3.80 2.13 3.92", "Rh 3.80 13.23 4.12", "Rh 1.90 8.95 4.44", "Rh 3.80 4.71 4.71", "Rh 1.90 0.48 4.87", "Rh 1.90 11.57 5.05", "Rh 3.80 7.33 5.35", "Rh 1.90 3.07 5.65", "Rh 1.90 14.16 5.83", "Rh 3.80 9.91 6.05", "Rh 1.90 5.68 6.30", "Rh 3.80 1.44 6.51", "Rh 3.80 12.53 6.69", "Rh 1.90 8.26 7.03", "Rh 3.80 4.01 7.30", "Rh 3.80 15.12 7.47", "Rh 1.90 10.89 7.64", "Rh 3.80 6.62 7.93", "Rh 1.90 2.36 8.23", "Rh 1.90 13.48 8.42", "Rh 3.80 9.22 8.64", "Rh 1.90 4.96 8.89", "Rh 3.80 0.75 9.13", "Rh 3.80 11.84 9.25", "Rh 1.90 7.55 9.61", "Rh 3.80 3.29 9.92", "Rh 3.80 14.41 10.08", "Rh 1.90 10.17 10.20", "Rh 3.80 5.93 10.51", "Rh 1.90 1.65 10.90", "Rh 1.90 12.76 11.03", "Rh 3.80 8.50 11.25", "Rh 1.90 4.22 11.50", "Rh 1.90 15.31 11.64", "Rh 3.80 11.12 11.70", "Rh 1.90 6.91 12.28", "Rh 1.90 9.48 12.81", "Rh 3.80 13.53 12.84", "Rh 3.80 2.41 12.90", "Rh 3.80 5.18 12.90", "Rh 1.90 15.03 14.04", "Rh 3.80 10.73 14.05", "Rh 3.80 8.00 14.05", "Rh 1.90 3.95 14.17", "Rh 1.90 12.49 14.60", "Rh 1.90 1.42 14.76", "Rh 3.80 5.64 15.27", "Rh 1.90 9.84 15.47", "Rh 3.80 14.15 15.57", "Rh 3.80 3.03 15.75", "Rh 1.90 7.28 16.00", "Rh 3.80 11.56 16.41", "Rh 3.80 0.48 16.53", "Rh 1.90 4.69 16.79", "Rh 3.80 8.92 17.02", "Rh 1.90 13.19 17.23", "Rh 1.90 2.09 17.43", "Rh 3.80 6.37 17.76", "Rh 1.90 10.61 18.03", "Rh 3.80 14.84 18.18", "Rh 3.80 3.75 18.37", "Rh 1.90 7.99 18.66", "Rh 3.80 12.25 18.97", "Rh 3.80 1.16 19.14", "Rh 1.90 5.41 19.37", "Rh 3.80 9.64 19.61", "Rh 1.90 13.88 19.82", "Rh 1.90 2.79 20.00", "Rh 3.80 7.06 20.34", "Rh 1.90 11.31 20.61", "Rh 1.90 0.20 20.78", "Rh 3.80 4.43 20.95", "Rh 1.90 8.70 21.24", "Rh 3.80 12.96 21.54", "Rh 3.80 1.84 21.73", "Rh 1.90 6.11 21.96", "Rh 3.80 10.36 22.20", "Rh 1.90 14.57 22.44", "Rh 1.90 3.48 22.56", "Rh 3.80 7.77 22.92", "Rh 1.90 12.04 23.23", "Rh 1.90 0.91 23.39", "Rh 3.80 5.15 23.51", "Rh 1.90 9.39 23.82", "Rh 3.80 13.67 24.21", "Rh 3.80 2.56 24.34", "Rh 1.90 6.82 24.56", "Rh 3.80 11.10 24.81", "Rh 3.80 0.01 24.95", "Rh 1.90 4.20 25.01", "Rh 3.80 8.41 25.59", "Rh 3.80 5.85 26.12", "Rh 1.90 1.79 26.15", "Rh 1.90 12.91 26.21", "Rh 1.90 10.14 26.22"]}, "notes_on_the_results": {"doubts": ["In r²SCAN the cleaved cell is spin-polarised."]}, "run_times": ["search for the boundary's low forms, on the learned potential NEP89 (in LAMMPS) and the learned potential PET-MAD, 2 runs: 465 to 616 s each on 16 vCPUs (AMD EPYC, Intel Xeon).", "r²SCAN relaxation of the bulk, in our DFT code (1 atoms): 15 s on 16 vCPUs (AMD EPYC).", "r²SCAN relaxation of one form of the boundary, with single points of it and of the perfect crystal, in our DFT code, 3 runs (102 to 110 atoms): 420 to 675 s each on 16 vCPUs (AMD EPYC).", "r²SCAN relaxation of one form of the boundary, with single points of it and of the perfect crystal, in our DFT code, 2 runs (210 to 212 atoms): 836 to 1,120 s each on 32 vCPUs (AMD EPYC).", "r²SCAN single points of the bicrystal and the perfect crystal, in our DFT code (110 atoms): 1,886 s on 32 vCPUs (AMD EPYC).", "search for the weakest cut, on the learned potential PET-MAD (110 atoms): 123 s on 16 vCPUs (AMD EPYC).", "r²SCAN relaxation and single point of the cleaved cell, in our DFT code (110 atoms): 736 s on one H100.", "r²SCAN relaxation and single point of the cleaved cell, in our DFT code (110 atoms): 11,002 s on 32 vCPUs (AMD EPYC).", "PBEsol relaxation of the bulk, in our DFT code (1 atoms): 12 s on 16 vCPUs (AMD EPYC).", "PBEsol single points of the bicrystal and the perfect crystal, in our DFT code (110 atoms): 1,704 s on 16 vCPUs (Intel Xeon Platinum 8488C).", "PBEsol single point of the cleaved cell, in our DFT code (110 atoms): 41 s on one H100.", "RPBE relaxation of the bulk, in our DFT code (1 atoms): 13 s on 16 vCPUs (AMD EPYC).", "RPBE single points of the bicrystal and the perfect crystal, in our DFT code (110 atoms): 2,243 s on 16 vCPUs (Intel Xeon Platinum 8488C).", "RPBE single point of the cleaved cell, in our DFT code (110 atoms): 46 s on one H100.", "r²SCAN single points of the bicrystal and the perfect crystal, in our DFT code, 2 runs (102 to 210 atoms): 61 to 160 s each on one H100.", "search for the perfect crystal's weakest flat cut, on the learned potential PET-MAD (60 atoms): 29 s on 8 vCPUs (AMD EPYC).", "r²SCAN relaxation and single point of the cleaved cell, in our DFT code (60 atoms): 7,951 s on 16 vCPUs (Intel Xeon)."]}